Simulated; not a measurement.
{"formula": "BaZrO3", "space_group": "R-3c", "property": "point defect", "of": {"defect": "interstitial H"}, "method": {"name": "r²SCAN supercell at one k-point, searched from several starting structures in PBEsol, relaxed in VASP, given its energies by single points in our DFT code, corrected for its size, and set against HSE06's band edges", "program": "VASP 6.6.1 for the supercells' structures, with our DFT code for their energies, our DFT code for the band edges and the permittivity, and pydefect 0.10.1 for the correction", "known_error": "Hydrogen's levels were 0.07 eV from measured ones on average in eight semiconductors, though in wide gaps it came out deep where a shallow state is also seen; formation energies were 0.5 eV off for Schottky and Frenkel pairs, nearly all in halides, and a like calculation of neutral oxygen vacancies was 0.8 eV off. All those tests but the oxygen vacancies' had VASP's energies for the supercells, and not our DFT code's. The cells weren't relaxed again in our DFT code, which would usually change the energies only slightly."}, "notes": ["Charges from +1 to −1 were calculated, in a supercell of 60 atoms whose images lie 10.3 Å apart. There, at one mean-value k-point, away from Γ, VASP relaxed ten defect structures with PBEsol, and then, with r²SCAN, the best at each charge that the defect held. A relaxation stops, often at its first step in the second functional, once it is predicted to gain under 4 meV more in the first or 8 meV in the second, and that gain is counted. One that runs out of steps may have up to 50 meV left. The size correction (after Kumagai and Oba) uses a static permittivity of 53 to 54 by axis.", "Only its likeliest places were calculated, so a lower one may have been missed. Only the nearest neighbours are listed, so longer bonds may be left out. HSE06 often makes so wide a gap too narrow, by a few tenths of an eV or, in the widest, by over 2 eV, so levels may lie further from one edge or both than is given, and one just inside the true gap may be missed. The edges' error also passes into the formation energies of charged states, and of those with a shallow or localised carrier.", "The remaining notes are on the crystal's structure and ground state.", "The gap in r²SCAN is typically 20 to 30% too narrow, by our tests."], "values": {"host_band_gap_eV": 4.7, "stable_charges": [1, -1], "transition_levels": [{"charges": "+1/-1", "above_valence_band_eV": 3.91, "below_conduction_band_eV": 0.79}], "formation_energy_with_fermi_level_at_valence_band_top_eV": {"+1": -1.51, "-1": 6.32}, "formation_energy_with_fermi_level_in_mid_gap_eV": 0.84, "growth_for_these_energies": {"favours_the_defect": "most", "chemical_potentials_from_elements_at_0_K_eV": {"H": -0.71}, "in_equilibrium_with": ["H₂ gas at 1000 K and 1 bar"]}}, "structure": {"cell": {"a": 5.947, "c": 14.564}, "sites": [["Ba", "6a", 0, 0, 0.25], ["Zr", "6b", 0, 0, 0], ["O", "18e", 0.4921, 0, 0.25]], "relaxed_in": "r²SCAN", "starting_structure": "a calculated one from the Open Quantum Materials Database"}, "ground_state": {"method": "r²SCAN", "program": "our DFT code", "energy_above_hull_meV_per_atom": 0, "magnetic_order": "none"}, "notes_on_the_results": {"notes": ["Aligned by the mean electrostatic potential, HSE06's valence-band top lies 0.72 eV below r²SCAN's, and its conduction-band bottom 0.29 eV above r²SCAN's, whose gap is 3.69 eV with the supercell's settings. Unless it is said below, a deep level stays put while those edges move, so its depth changes by that edge's shift.", "The formation energies and levels are from single points in our DFT code with r²SCAN, at the same k-point, on the structures that VASP relaxed: the perfect cell's and the defect's at charges of +1 and −1. The elements' energies are our DFT code's too, as the chemical potentials are. The structures, the spins and the orbitals that decide which states count are VASP's. So are r²SCAN's own gap and band edges above.", "The level (+1/−1) takes more than one electron at once (negative U), and there the charge 0 lies 0.79 eV higher by a hydrogen-like estimate.", "At a charge of +1, it has 1 O at 0.97 Å. At a charge of −1, it has 1 Zr at 1.94 Å, 2 O at 2.17 to 2.20 Å and 2 Ba at 2.40 to 2.42 Å.", "H₂ is taken as no richer than at 1000 K and 1 bar, and all else is at 0 K. Steam and hydrogen's other gaseous compounds are counted only as solids at 0 K, so in a crystal that hydrogen reduces easily the true formation energy is higher. With the Fermi level less than 1.51 eV above the valence-band top its energy is below zero, so it would form until it had pushed the Fermi level back.", "The remaining notes are on the crystal's structure and ground state.", "The crystal's structure is within 0.1 Å of space group Pm-3m."]}, "run_times": {"this_property": ["Our DFT code, r²SCAN single point, 2 runs (10 atoms): 6 s (4×4×4 k-mesh) and 10 s (7×7×7 k-mesh) on 4 vCPUs (AMD EPYC).", "Our DFT code, HSE06 single point (10 atoms, 50 k-points): 11 s on 16 vCPUs (AMD EPYC).", "Our DFT code, r²SCAN single point with band energies (10 atoms, 5×5×5 k-mesh, bands at 4 k-points): 7 s on 4 vCPUs (AMD EPYC).", "Our DFT code, r²SCAN DFPT Γ-point phonons, permittivity and Born charges with their ground state (10 atoms, 4×4×4 k-mesh, further k-points of its own for the field's response): 14 s on 16 vCPUs (AMD EPYC).", "pydefect, finite-size charge corrections, 12 runs: 2 to 3 s each on 4 vCPUs (AMD EPYC), summing to 32 s.", "Our DFT code, r²SCAN single point, 3 runs (1 k-point): from 11 s (60 atoms) to 26 s (61 atoms, charged cell) on 4 vCPUs (Intel Xeon), summing to 60 s.", "Its runs, timed or not, include those on the perfect crystal, and any on an element, but not those behind its hull of competing phases."]}}